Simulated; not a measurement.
{"stack_from_the_bottom_up": "Rh(111) | 1 atomic plane of Ru(0001) | Rh(111)", "subject": "The electrical resistance and the adhesion of a thin crystalline layer between two conductors, as at the floor of a via in a chip's wiring.", "series": ["Conductors on both sides of 1 atomic plane of Ru(0001) (what changes is the conductor, and with it the match of the lattices)", "Films of Ru(0001) between two crystals of Rh(111) (what changes is the film's thickness)"], "method": {"structure": "Plane-wave PAW r²SCAN in our DFT code, at 0 K, with a smooth cutoff centred on 450 eV and no spin–orbit coupling. The slab has 44 atoms and 25 Å², with vacuum beyond it and a dipole correction. Its crystals share one plane lattice, at which each bulk was relaxed along the normal. Each lead's outer planes keep that bulk's spacing, and the upper ones move as one block. The rest was relaxed with 28 k-points in the plane and 0.2 eV of Gaussian smearing, without spin.", "search": "The learned potentials PET-MAD-XS and PET-MAD proposed forms, in 360 relaxations and short anneals. Those varied each crystal's translation and twin, and the number of each lead's atoms at its face (by whole formula units), which come from or go to its bulk. 2 of 2 independent searches ended within 0.01 J/m² of PET-MAD's lowest. r²SCAN relaxed 6 forms, and the lowest that kept both leads' crystals whole is given, whose start PET-MAD had put 0.03 J/m² over its own. The faces, their terminations and orientation, and the repeat were chosen, and not searched. The interfaces were kept sharp, so mixing and reaction weren't tried.", "resistance": "Landauer transmission at zero bias between two semi-infinite perfect crystals, from plane-wave PAW DFT in our DFT code, in r²SCAN, PBEsol and LAK (the meta-GGA of Lebeda, Aschebrock and Kümmel), all on one structure. The junction's potential comes from a slab of 84 atoms, with about 15 Å or more of each crystal, k-points that span 38 Å or more, a Gaussian smearing of 0.1 eV and no search for lower electronic states. Each crystal's potential comes from a bulk run of its own. The plane waves fade out smoothly around 450 eV in r²SCAN, 360 eV in PBEsol and 570 eV in LAK. The conductance per area, G, is averaged over the electrons' energies at 300 K, with the atoms at rest, and is summed over 202 inequivalent k-points in r²SCAN, on a fixed mesh of 20×20. With G₁ and G₂ the perfect crystals' ballistic conductances, the specific resistance is 1/G − (1/G₁ + 1/G₂)/2, a formula that takes the arriving electrons' directions to be randomised. 1 fΩ m² is 10⁻¹⁵ Ω m².", "adhesion": "The work of adhesion parts two materials. A bare lead is left with a perfect, pure face, for which any atoms come from or go to its bulk, and a film stays on its other side. The stack has the same layers from both ends, so only its upper side was parted. Each half keeps the stack's plane lattice, and was shaken and relaxed by r²SCAN, with no search for reconstructions. The energies are single points with 66 k-points and 0.15 eV of smearing, extrapolated to none, each with a search for lower electronic states, which tries other magnetic orders in r²SCAN only. PBEsol and RPBE use r²SCAN's structures, scaled evenly to their own mean volume of the two leads."}, "checks_and_errors": {"resistance": "This method missed its lab check. On sharp joins of 27 pairs of elemental metals, the main method differed from the resistances measured in cold, mostly sputtered multilayers by a factor of 1.8 on average, with 16 too high, and several off by over threefold. A magnet counted by a quarter of the sum of its two spins' resistances. Without the 4 pairs that mix most in those samples the mean factor was 1.6. Where two pairs' measurements differ by over 75%, it ordered them rightly 83% of the time. Through a layer of h-BN it was many orders of magnitude under the one measurement, whose transferred sheet may not have been in clean contact. We found no usable measurement for a conducting liner, a residue or a compound's join. As a second code, SIESTA with TBtrans repeated 88 of our smaller junctions in PBEsol, on the same structures and by the same formula. Of those, 53 had a liner or residue, and 81 were drawn at random. It gave no result on 2 more. It hadn't finished 2 more. Our DFT code's whole resistance differed from SIESTA's by a median 1.9%, and by at most 17%.", "adhesion": "Works of adhesion missed our lab check, on 12 similar pairs, nearly all with Cu. Clean cells at 0 K differed from the measurements, most of which were made hot, by 99% of their size on average (10 too high).", "our_tests_of_these_stacks": "In 12 stacks, longer leads with refined k-points moved the resistance by under 4%, but by 9% through graphene. In eight, denser k-points moved the work by under 1%. Relaxing 4 Å more of each lead moved the work by up to 3%, and the resistance by up to 4% in six joins and by 5, 9 and 21% through three crystalline films. In 11 such stacks drawn at random, a search of twice the effort from another seed found a form over 0.01 J/m² lower once, by 0.08 J/m². The match matters more: Mo(001) | TiN(001) | Mo(001) had about three times the resistance and twice the adhesion with Mo[100] along TiN[110], atom for atom, as with their cube axes aligned, at 8:9 cells.", "limits": "The film has no vacancies or grain boundaries, and its atoms are at rest, so it lacks a real film's own resistivity, and its resistance needn't rise with its thickness. A real liner is often amorphous, off its formula or oxidised. A small repeat has no widely spaced misfit dislocations, and fixes the crystals' orientation and strain."}, "layers_in_r²SCAN": {"lower Rh": {"crystal": "fcc", "surface_cells": 4, "principal_strains_in_the_plane_percent": [0.2, 0.2], "strain_along_the_normal_percent": -0.1}, "Ru": {"crystal": "hcp", "surface_cells": 4, "principal_strains_in_the_plane_percent": [-0.4, -0.4], "height_from_its_lowest_atom_to_its_highest_A": 0.0, "mean_and_largest_distance_of_an_atom_from_its_crystal's_site_A": [0.0, 0.0], "least_angle_between_its_closest_rows_and_those_of_the_crystal_below_deg": 0}, "upper Rh": {"crystal": "fcc", "surface_cells": 4, "principal_strains_in_the_plane_percent": [0.2, 0.2], "strain_along_the_normal_percent": -0.1, "least_angle_between_its_closest_rows_and_those_of_the_crystal_below_deg": 0, "orientation": "the lower lead's, turned by 180° about the normal"}, "atoms_added_to_the_lower_and_the_upper_lead's_perfect_face": [0, 0]}, "resistance": {"by_method": {"r²SCAN": {"specific_resistance_fOhm_m2": 0.247, "conductance_per_fOhm_m2": 1.43, "perfect_crystal's_ballistic_conductance_per_fOhm_m2": 2.21, "percent_of_channels_reflected": 35.3, "change_in_the_resistance_on_every_other_k_point_percent": -1.7}, "PBEsol": {"specific_resistance_fOhm_m2": 0.245, "conductance_per_fOhm_m2": 1.431, "perfect_crystal's_ballistic_conductance_per_fOhm_m2": 2.2, "percent_of_channels_reflected": 35.1, "change_in_the_resistance_on_every_other_k_point_percent": -2.7}, "LAK": {"specific_resistance_fOhm_m2": 0.246, "conductance_per_fOhm_m2": 1.437, "perfect_crystal's_ballistic_conductance_per_fOhm_m2": 2.22, "percent_of_channels_reflected": 35.4, "change_in_the_resistance_on_every_other_k_point_percent": 3.5}}, "range_across_methods_as_percent_of_their_mean": 0.6, "what_it_adds_to_a_via_of_10_by_10_nm_in_r²SCAN_ohm": 2.47}, "adhesion": {"Ru | upper Rh": {"work_of_adhesion_J_m2": {"r²SCAN": 5.19, "PBEsol": 5.6, "RPBE": 4.35}, "work_functions_of_the_parted_faces_in_r²SCAN_eV": {"lower half": 5.19, "upper half": 5.13}}}, "other_low_forms": [{"r²SCAN_energy_over_the_given_form_J_m2": 0.032, "r²SCAN_specific_resistance_fOhm_m2": 0.284}], "with_copper_for_comparison": {"Cu(111) | 1 atomic plane of Ru(0001) | Cu(111)": {"specific_resistance_fOhm_m2": {"r²SCAN": 0.436, "PBEsol": 0.447, "LDA": 0.445}, "work_of_adhesion_J_m2": {"r²SCAN": 3.62, "PBEsol": 3.88, "RPBE": 2.86}, "notes": ["r²SCAN's resistance is with spin, and with moments of up to 0.2 μB at or near the film. Without spin the same structure has 0.455 fΩ m² (4% more). PBEsol and LDA lost those moments, which may be an artefact of r²SCAN, so the value without spin is the one to compare across methods."]}}, "bonds_and_charges_in_r²SCAN": {"lower Rh | Ru": {"spacing_of_the_two_first_layers_A": 2.14, "their_ranges_of_heights_A": [0.0, 0.0], "pairs_of_the_two_materials": {"Rh-Ru": {"shortest_A": 2.65, "within_3.44_A": {"per_nm2": 47.8, "mean_A": 2.65}}}, "atoms_at_the_interface": {"lower Rh": {"Rh": {"atoms": 4, "mean_bader_charge_e": -0.05, "mean_hirshfeld_moment_muB": 0.0}}, "Ru": {"Ru": {"atoms": 4, "mean_bader_charge_e": 0.13, "mean_hirshfeld_moment_muB": 0.02}}}}, "Ru | upper Rh": {"spacing_of_the_two_first_layers_A": 2.14, "their_ranges_of_heights_A": [0.0, 0.0], "pairs_of_the_two_materials": {"Ru-Rh": {"shortest_A": 2.65, "within_3.44_A": {"per_nm2": 47.8, "mean_A": 2.65}}}, "atoms_at_the_interface": {"Ru": {"Ru": {"atoms": 4, "mean_bader_charge_e": 0.13, "mean_hirshfeld_moment_muB": 0.02}}, "upper Rh": {"Rh": {"atoms": 4, "mean_bader_charge_e": -0.05, "mean_hirshfeld_moment_muB": 0.0}}}}, "the leads' deeper relaxed planes": {"lower Rh": {"Rh": {"atoms": 8, "mean_bader_charge_e": -0.01, "mean_hirshfeld_moment_muB": -0.06}}, "upper Rh": {"Rh": {"atoms": 8, "mean_bader_charge_e": -0.01, "mean_hirshfeld_moment_muB": -0.06}}}, "net_bader_charge_e_per_nm2": {"lower Rh": -1.0, "Ru": 2.1, "upper Rh": -1.0}}, "notes": ["r²SCAN found moments of up to 0.3 μB in the stack, 0.4 μB in the lower half and 0.4 μB in the upper half, counting the slab's far faces. The other methods' single points lost them, so those moments may be an artefact of r²SCAN."], "structure": {"about": "The relaxed slab. Its first 8 atoms and its next 8 are perfect crystal, which the lower and the upper lead continue.", "cell_A": [[5.3861, 0.0, 0.0], [-2.693, 4.6645, 0.0], [0.0, 0.0, 35.0]], "atoms_A": [["Rh", 0.0, 3.11, 8.692], ["Rh", 1.347, 0.777, 8.692], ["Rh", 2.693, 3.11, 8.692], ["Rh", 4.04, 0.777, 8.692], ["Rh", -1.347, 3.887, 6.5], ["Rh", 0.0, 1.555, 6.5], ["Rh", 1.347, 3.887, 6.5], ["Rh", 2.693, 1.555, 6.5], ["Rh", 4.039, 0.777, 26.167], ["Rh", 2.693, 3.109, 26.167], ["Rh", 1.346, 0.777, 26.167], ["Rh", 0.0, 3.109, 26.167], ["Rh", 2.693, 1.555, 28.359], ["Rh", 1.346, 3.887, 28.359], ["Rh", 0.0, 1.555, 28.359], ["Rh", -1.347, 3.887, 28.359], ["Rh", 4.04, 0.78, 15.289], ["Rh", 2.693, 3.112, 15.289], ["Rh", 1.347, 0.78, 15.289], ["Rh", 0.0, 3.112, 15.289], ["Rh", 2.693, 1.557, 13.06], ["Rh", 1.347, 3.889, 13.06], ["Rh", 0.0, 1.557, 13.06], ["Rh", -1.346, 3.889, 13.06], ["Rh", 1.349, 2.333, 10.857], ["Rh", 2.695, 0.001, 10.857], ["Rh", -1.344, 2.333, 10.857], ["Rh", 0.002, 0.001, 10.857], ["Ru", 1.347, 2.334, 17.43], ["Ru", -1.346, 2.334, 17.43], ["Ru", 0.001, 0.002, 17.43], ["Ru", 2.694, 0.002, 17.43], ["Rh", 0.0, 3.112, 19.57], ["Rh", 1.347, 0.78, 19.57], ["Rh", 2.693, 3.112, 19.57], ["Rh", 4.04, 0.78, 19.57], ["Rh", -1.347, 3.889, 21.799], ["Rh", 0.0, 1.557, 21.799], ["Rh", 1.346, 3.889, 21.799], ["Rh", 2.693, 1.557, 21.799], ["Rh", 0.002, 0.001, 24.002], ["Rh", -1.345, 2.333, 24.002], ["Rh", 2.695, 0.001, 24.002], ["Rh", 1.348, 2.333, 24.002]]}, "run_times": ["r²SCAN relaxation of a bulk crystal, in our DFT code, 2 runs (1 to 2 atoms): 4 to 7 s each on 8 vCPUs (AMD EPYC).", "r²SCAN relaxation of the bulk crystals on their common plane lattice, in our DFT code (1 atoms): 14 s on 16 vCPUs (AMD EPYC).", "search for the stack's forms with the learned potentials PET-MAD-XS and PET-MAD, 2 runs (44 atoms): 171 to 290 s each on 16 vCPUs (AMD EPYC).", "r²SCAN relaxation of the stack, in our DFT code, 6 runs (44 atoms): 101 to 318 s each on 16 vCPUs (AMD EPYC, Intel Xeon).", "r²SCAN single point, in our DFT code, 4 runs (20 to 44 atoms): 366 to 3,637 s each on 16 vCPUs (AMD EPYC, Intel Xeon).", "r²SCAN relaxation of one of the parted halves, in our DFT code, 2 runs (20 to 24 atoms): 19 to 82 s each on 16 vCPUs (AMD EPYC, Intel Xeon).", "PBEsol relaxation of a bulk crystal, in our DFT code (1 atoms): 9 s on 8 vCPUs (AMD EPYC).", "PBEsol single point, in our DFT code, 3 runs (20 to 44 atoms): 78 to 363 s each on 16 vCPUs (Intel Xeon).", "RPBE relaxation of a bulk crystal, in our DFT code (1 atoms): 6 s on 8 vCPUs (AMD EPYC).", "RPBE single point, in our DFT code, 3 runs (20 to 44 atoms): 228 to 317 s each on 16 vCPUs (AMD EPYC, Intel Xeon).", "r²SCAN transmission in our DFT code, 2 runs (84 atoms): 40 s each on one H100.", "PBEsol transmission in our DFT code (84 atoms): 36 s on one H100.", "LAK transmission in our DFT code (84 atoms): 60 s on one H100."]}